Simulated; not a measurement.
{"formula": "NiTa4S8", "space_group": "P-3m1", "property": "magnetic ground state among collinear orders", "method": {"name": "r²SCAN+rVV10", "program": "dft", "known_error": "On metals of V to Ni other than oxides and halides in our tests, it told rightly whether a magnet has a net moment or is an antiferromagnet in 82 of 96, made strong magnets' net moments 14% too large on average, and gave moments to 13 of 22 that have no magnetic order. Its competing phases and elements may have used any of our builds. Put on one zero, their energies agreed within 0.13 meV per atom in nine of ten, but about one magnetic run in fifty ended in another state."}, "notes": ["The moments are spins alone, and a site's is that within a sphere whose radius is about 0.4 of its atom's shortest bond.", "A label such as Ta2 counts that element's sites, in the structure's order.", "The values with spin–orbit coupling rest on a further run, with no atom moved and the spins started along c. All the others leave it out.", "Plain r²SCAN's moments in the antiferromagnetic metals that we tested were about right where the measured ones are large, but 1 to 2 μB too high where those are about 2 μB or less. Plain r²SCAN also gives moments, small or large, to many metals that have no magnetic order.", "Without a U, r²SCAN+rVV10 can turn an insulating sulfide or selenide with moments into a metal, as r²SCAN did GaV₄S₈ in our tests, though most such metals had no gap in HSE06 either."], "caution": "Some of these results are doubtful; see the notes after them.", "values": {"magnetic_order": "antiferromagnetic", "kind_of_order_is_decided_in_this_method": true, "net_moment_μB_per_formula_unit": 0.0, "site_moments_μB": {"Ni": [0.88, -0.88], "Ta2": [0.32, -0.32, 0.09, -0.09], "S1": [0.09, -0.09, 0.02, -0.02]}, "with_spin_orbit": {"sizes_of_spin_moments_μB": {"Ni": 0.89, "Ta": {"from": 0.01, "to": 0.3}}}, "without_it_on_the_same_k_points": {"sizes_of_spin_moments_μB": {"Ni": 0.89, "Ta": {"from": 0.01, "to": 0.31}}}, "list_of_orders": [{"order": "the ground state's order (spins opposed in 1/3 of the Ni–Ni pairs at 3.33 Å and 2/3 at 5.77 Å)", "energy_meV_per_magnetic_atom": -23}, {"order": "parallel spins", "energy_meV_per_magnetic_atom": 0}, {"order": "spins opposed in none of the Ni–Ni pairs at 3.33 Å, none at 5.77 Å and all of the Ta2–Ta2 pairs at 6.08 Å (0.3 μB on Ta)", "energy_meV_per_magnetic_atom": 0.3}]}, "structure": {"cell": {"a": 3.33, "c": 24.21}, "sites": [["Ni", "1a", 0, 0, 0], ["Ta", "2c", 0, 0, 0.123], ["Ta", "2c", 0, 0, 0.374], ["S", "2d", "1/3", "2/3", 0.0576], ["S", "2d", "1/3", "2/3", 0.1865], ["S", "2d", "1/3", "2/3", 0.5618], ["S", "2d", "1/3", "2/3", 0.6903]], "relaxed_in": "r²SCAN+rVV10", "starting_structure": "a calculated one from the Materials Project"}, "ground_state": {"method": "r²SCAN+rVV10", "program": "dft", "energy_above_hull_meV_per_atom": 65}, "notes_on_the_results": {"notes": ["By their coarse meshes of k-points, the list's energies can be several meV off.", "The crystal lies 65 meV per atom above another structure of this formula, one built by analogy with a form of NiNb₄S₈, in space group P6_3/mmc.", "Spins are opposed in 1/3 of the Ni–Ni pairs at 3.33 Å. The spins form (100) layers 2.9 Å apart, two up and two down.", "This is the lowest state found from 11 collinear starts. The list's distances and energies, per Ni, are from rougher runs with fewer k-points, on the structure relaxed from parallel spins. With the two compared states relaxed and with the full k-points, this state lies 41 meV per Ni below parallel spins. The list leaves out further states, from +27 up.", "In its magnetic order, a distortion shifts atoms by up to 0.06 Å, which is averaged out in the structure that is given. Before that averaging, Ni has 6 S at 2.33 to 2.41 Å."]}}